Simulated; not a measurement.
{"formula": "TlAgCo2Cl6", "space_group": "C2/c", "property": "orbital make-up of the electronic states", "method": {"name": "r²SCAN+U+rVV10 (U = 2.3 eV on Co), with Löwdin's projections of the states", "program": "our DFT code", "known_error": "In our tests on eleven compounds of Cr to Ni, VASP's U, which acts on other orbitals than our DFT code's, gave the d states 1 to 9 points more of the valence edge, in one made the lowest empty state another band's, and moved the d states' centre up by up to 0.4 eV and the anion's p down by up to 0.6 in the five where those were compared, while another choice of orbitals often changes a share by 10 to 60% of itself."}, "notes": ["Our DFT code projects the states on free atoms' orbitals, made orthogonal by Löwdin's method, and our own script averages over energy, so counts and shares are approximate.", "A shell's centre is the mean energy of the middle 80% of its filled states, over all its element's atoms, and its marks are the means around their 10% and 90% points. Its count includes its share of the bonds, so a formally empty shell has one too.", "Energies are from the valence-band top, and states are counted down to −12 eV, or −17 for Tl 6s, Tl 6p and Cl 3p. A shell may have gaps between its marks, so its centre is a mean and needn't be a level. Weight in a distant band can pull a mark far out, and the centre too.", "The U lowers the filled states of the shell that it acts on and raises the empty ones, so these figures depend on its size.", "The shares of the highest filled and the lowest empty state are means over any states that are degenerate with them. Those within 0.3 eV can differ, since a flatter band nearby can outweigh that state.", "The rest of the states lies in shells that aren't named, such as most elements' outer s, or in no orbital, as between the atoms. Most metals' empty p shells aren't projected on, so their neighbours' counts and shares take in part of that weight.", "These states are calculated without spin–orbit coupling, which would split Tl 6p.", "The remaining notes are on the crystal's structure and ground state.", "In our tests on five chlorides and bromides, the gap in r²SCAN with a U was up to 1.5 eV too narrow.", "r²SCAN+U+rVV10 can choose the wrong magnetic order, or give one to a crystal that really has none."], "caution": "The crystal's structure or ground state is in some doubt; see the notes after the results.", "values": {"filled_shells": {"Tl 6s": {"electrons_per_atom": 2.0, "centre_eV": -3.36, "lower_mark_eV": -5.3, "upper_mark_eV": -0.7}, "Tl 6p": {"electrons_per_atom": 0.8, "centre_eV": null, "lower_mark_eV": null, "upper_mark_eV": -1.5}, "Ag 4d": {"electrons_per_atom": 9.9, "centre_eV": -1.6, "lower_mark_eV": -3.3, "upper_mark_eV": -0.3}, "Co 3d": {"electrons_per_atom": 7.2, "centre_eV": -3.75, "lower_mark_eV": -5.7, "upper_mark_eV": -1.4}, "Cl 3p": {"electrons_per_atom": 5.6, "centre_eV": -2.88, "lower_mark_eV": -4.9, "upper_mark_eV": -1.0}}, "shares_within_0.3_eV_of_the_valence_band_top_percent": {"Ag 4d": 47, "Cl 3p": 45, "Co 3d": 5, "the rest": 1}, "shares_within_0.3_eV_of_the_conduction_band_bottom_percent": {"Co 3d": 84, "Cl 3p": 9, "the rest": 6}, "shares_of_the_highest_filled_state_percent": {"Cl 3p": 47, "Ag 4d": 46, "Co 3d": 6, "the rest": 1}, "shares_of_the_lowest_empty_state_percent": {"Co 3d": 82, "Cl 3p": 9, "Tl 6p": 1, "the rest": 8}}, "structure": {"cell": {"a": 13.094, "b": 11.486, "c": 6.991, "beta": 106.37}, "sites": [["Tl", "4e", 0, 0.1989, 0.25], ["Ag", "4e", 0, 0.6115, 0.25], ["Co", "8f", 0.2132, 0.0912, 0.7561], ["Cl", "8f", 0.1086, 0.4186, 0.1402], ["Cl", "8f", 0.1349, 0.0367, -0.0001], ["Cl", "8f", 0.1591, 0.2737, 0.6645]], "relaxed_in": "r²SCAN+U+rVV10 (U = 2.3 eV on Co)", "starting_structure": "a calculated one from the Alexandria database"}, "ground_state": {"method": "r²SCAN+U+rVV10", "program": "our DFT code", "energy_above_hull_meV_per_atom": 45, "magnetic_order": "antiferromagnetic"}, "notes_on_the_results": {"notes": ["Part of Tl 6p lies far down, among the s bands, which pull its lower mark down to −15.4 eV, and can pull its centre too, which comes out at −5.73 eV, so neither is given as a value.", "The remaining notes are on the crystal's structure and ground state.", "The electrons with a U may settle in several states, and this is the lowest that a search found in this cell."]}, "run_times": {"this_property": ["Our DFT code, r²SCAN+U+rVV10 single point with density of states (20 atoms, 36 k-points, 441-point k-mesh for the density of states, spin-polarised): 8.6 min on 16 vCPUs (Intel Xeon)."]}}